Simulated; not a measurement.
{"formula": "CaYNi4P4", "space_group": "P4/mmm", "property": "optical response and colour of a metal", "method": {"name": "r²SCAN", "program": "dft", "known_error": "In our tests on 21 metals, its reflectance near 633 nm missed the measured one by 4 percentage points in the median, but by 19 to 28 in copper, TiN and AuAl₂, and in an earlier test by 38 in VN."}, "notes": ["The spectrum is that of independent particles, without local fields or spin–orbit coupling. The free electrons' damping isn't calculated, but taken as 0.1 eV. The transitions between bands are smeared by 0.1 eV, and their lifetimes, which would smooth peaks and dips, are left out.", "A reflectance is a flat surface's at normal incidence, and the colour is that of its mirror reflection in daylight. They and ε are means over polarisations. The film is free-standing and has that mean ε, and the sunlight is AM1.5G. The sphere is far smaller than the wavelength, and a value for a range is a mean over photon energy.", "The lowest plasmon is taken as the first energy at which ε₁ rises through zero with an ε₂ under 2, or under 5 if that zero is sharp. The strongest peak of energy loss can lie far higher. Over 8 eV ε₁ often grazes zero, so the plasmon can be many eV wide, and another zero could have counted. Its energy hasn't been tested against measurement."], "structure": {"cell": {"a": 3.874, "c": 9.324}, "sites": [["Ca", "1a", 0, 0, 0], ["Y", "1d", 0.5, 0.5, 0.5], ["Ni", "4i", 0, 0.5, 0.2513], ["P", "2g", 0, 0, 0.3758], ["P", "2h", 0.5, 0.5, 0.1247]], "relaxed_in": "r²SCAN", "starting_structure": "a calculated one, made by putting other elements into a structure from the Materials Project or the Crystallography Open Database and relaxing it with the learned potential PET-OMat"}, "values": {"unscreened_plasma_energy_of_free_electrons_eV": 4.17, "polarisation_of_plasmon_and_onset": "none, as they are those of the mean ε", "lowest_plasmon_eV": 18.85, "interband_onset_eV": null, "reflectance_percent": {"450 nm": 43, "550 nm": 45, "633 nm": 47, "650 nm": 47}, "permittivity_at_633_nm": {"ε1": 1.7, "ε2": 13}, "interband_ε2": {"0.5 eV": 30, "0.75 eV": 27, "1 eV": 21, "1.25 eV": 19, "1.5 eV": 17, "2 eV": 12, "3 eV": 10, "5 eV": 6.8}, "colour_CIELAB": {"L*": 73, "a*": 1, "b*": 4, "C*": 4}, "sunlight_absorbed_by_an_opaque_piece_percent": 49, "daylight_through_a_10_nm_film_percent": 34, "width_of_hyperbolic_range_eV": 0.0, "absorption_of_a_small_sphere_in_water_um2_per_um3": {"400 to 700 nm": 18, "700 to 1350 nm": 7.8}, "mean_interband_ε2_from_800_to_2500_nm": 23}, "ground_state": {"method": "r²SCAN", "program": "dft", "energy_above_hull_meV_per_atom": 0, "magnetic_order": "none"}, "notes_on_the_results": {"notes": ["The free electrons' plasma energy is 4.17 eV (4.1 across c and 4.2 along c). The mean ε₁ first rises through zero at 1.68 eV, but with an ε₂ of 15 that is too damped to count as a plasmon. The lowest zero that is sharp, or has little loss, is the plasmon at 18.85 eV.", "The mean ε₂ of the transitions between bands is already over 1 at 0.3 eV, the lowest energy that is looked at, so no onset is given. A clear window, in which it stays under 1 just above the plasmon, is looked for only where the plasmon lies under 5 eV.", "At 633 nm, by axis, ε is 6.5 + 12i across c and −7.8 + 14i along c. Depending on the polarisation, it reflects 40% across c and 62% along c, a contrast of 22 points.", "The absorption of a small sphere of it in water has no strong, clear peak between 0.5 and 5 eV, but rises to 48 μm² per μm³ by 5 eV. The sphere's plasmon needs ε₁ near −3.5 and a small ε₂.", "From 6.97 eV to 8 eV, the highest that is looked at, ε₁ is negative for one polarisation and positive for another, and that is the widest of several such stretches. But to count as hyperbolic it has to be larger in size than ε₂ in both, and no such range is 0.05 eV wide. Within that stretch it comes nearest at 7.39 eV, where ε is 1.5 + 7.9i across c and −2.0 + 10i along c."]}, "run_times": {"this_property": ["r²SCAN single point with independent-particle optics (10 atoms, 432 k-points, 74 empty bands): 20 min on 4 vCPUs (AMD EPYC)."]}}